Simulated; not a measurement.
{"formula": "HfAs", "space_group": "P6_3/mmc", "property": "electron–phonon coupling and superconductivity", "method": {"name": "Harmonic phonons and their coupling to the electrons by linear response in PBEsol, with spin–orbit coupling, and then the isotropic Eliashberg equations, with an assumed μ* of 0.13, the conventional value (arXiv:cond-mat/9604124), which we take at the phonons' root mean square energy", "program": "dft", "known_error": "In our tests on 11 heavy superconductors it gave 0.4 to 3.4 times the measured transition temperatures, and typically 0.8 times."}, "notes": ["The mesh of phonons stands for a supercell 11 Å wide. The electrons' smearing of 0.4 eV, with which the phonons were calculated, can hide a weak charge-density wave. For the sums over the Fermi surface, the phonons and their coupling were interpolated onto a much denser mesh.", "A transition temperature of zero means that none was found down to 0.1 K.", "It's in PBEsol since we don't run r²SCAN's linear response with spin–orbit coupling."], "caution": "Some of these results are doubtful; see the notes after them.", "structure": {"cell": {"a": 3.793, "c": 12.684}, "sites": [["Hf", "4f", "1/3", "2/3", 0.6172], ["As", "2a", 0, 0, 0], ["As", "2c", "1/3", "2/3", 0.25]], "relaxed_in": "r²SCAN", "starting_structure": "a calculated one from the Materials Project"}, "values": {"electron_phonon_coupling_lambda": 0.19, "lambda_by_the_element_that_moves": {"Hf": 0.13, "As": 0.06}, "three_lowest_branches_share_of_lambda_percent": 21, "most_strongly_coupled_share_of_the_zone_that_gives_half_of_lambda_percent": 31, "superconducting_temperature_K": 0.0, "superconducting_temperature_at_other_mu_star_K": {"0.10": 0, "0.16": 0}, "superconducting_temperature_anisotropic_K": 0.0, "sommerfeld_coefficient_with_phonon_enhancement_mJ_per_K2_per_mol_of_formula_units": 1.4, "states_of_both_spins_at_fermi_level_per_eV_per_atom": 0.25, "plasma_energy_eV": 2.5, "root_mean_square_fermi_speed_1e6_m_per_s": 0.44, "coupling_weighted_logarithmic_mean_phonon_energy_meV": 13, "coupling_weighted_root_mean_square_phonon_energy_meV": 17, "lambda_times_mean_square_phonon_energy_meV2": 56, "phonon_energy_below_which_half_of_lambda_lies_meV": 13, "highest_phonon_energy_meV": 32}, "ground_state": {"method": "r²SCAN", "program": "dft", "energy_above_hull_meV_per_atom": 0, "magnetic_order": "none"}, "notes_on_the_results": {"notes": ["The values aren't for the structure given, but for the one to which it relaxes again in PBEsol without spin–orbit coupling, where its volume is 2.4% smaller.", "The density of states is averaged over much less than 0.1 eV, and a mean over that range differs from it.", "With an eighth of the points on the mesh for the Fermi surface, λ comes out 2% lower. The full mesh's density of states is within 3% of the converged one. The phonons' own mesh wasn't refined. The phonons were calculated directly at none of the wavevectors that would double the primitive cell, so an instability there could be missed.", "The remaining notes are on the crystal's structure and ground state.", "Only estimates put some other structures of this formula higher, so one may still be lower. They rest partly on a stored DFT result in the DFT code's r²SCAN+rVV10, shifted by a fit to the scale of the DFT code's r²SCAN, and partly on a structure that a learned potential relaxed, and DFT didn't."]}, "run_times": {"this_property": ["PBEsol single point, 2 runs (8 atoms): 3 s (72 k-points) and 7 s (676 k-points) on 4 vCPUs (Intel Xeon 6975P-C).", "PBEsol relaxation (8 atoms, 300 k-points, 5 steps): 15 s on 4 vCPUs (Intel Xeon 6975P-C).", "PBEsol+SOC DFPT electron–phonon coupling with its ground state, Boltzmann resistivity and Eliashberg equations (8 atoms, 243 k-points, 9-point q-mesh, 4,608-point fine k- and q-mesh): 42 min on 60 vCPUs (AMD EPYC).", "Together these used 42 vCPU-hours."]}}